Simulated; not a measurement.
{"formula": "Ga2SiS", "space_group": "I-42d", "property": "second-order optical susceptibility", "method": {"name": "r²SCAN perturbation theory to third order, for the electrons at low frequency with the ions held", "program": "The DFT code, with our own scripts for the figures over directions", "known_error": "In our tests on 17 crystals with gaps over 1.5 eV in r²SCAN, a main entry was typically 15% from the one measured with infrared light and at worst 3 times it, in NaNO₂, and small entries were far rougher."}, "notes": ["The response has local fields but no excitons, and keeps r²SCAN's own gap, which is about 1.7 eV on its k-mesh, though a mesh can miss the band edges.", "d is half of χ⁽²⁾, in Voigt's notation with x, y and z along a, b and c. Symmetry, and Kleinman's at low frequency, gives the entries that aren't listed, and all change sign in the inverted crystal.", "A powder's d is Kurtz and Perry's root mean square over orientations, which ignores phase matching. The largest d is a size, without its sign.", "A direction in square brackets is a lattice vector's.", "The remaining notes are on the crystal's structure and ground state.", "The gap in r²SCAN is typically 20 to 30% too narrow, by our tests."], "values": {"powder_d_pm_per_V": 60.2, "largest_d_with_pump_and_harmonic_polarised_alike_pm_per_V": 82.2, "light_polarised_for_that_d": "along [221]", "d_pm_per_V": {"d14": -71.2}, "refractive_indices_for_light_polarised": {"across c": 3.154, "along c": 3.279}, "miller_ratio_pm_per_V": 0.077}, "structure": {"cell": {"a": 5.536, "c": 11.236}, "sites": [["Ga", "8d", 0.2392, 0.25, 0.125], ["Si", "4a", 0, 0, 0], ["S", "4b", 0, 0, 0.5]], "relaxed_in": "r²SCAN", "starting_structure": "a calculated one from the Alexandria database"}, "ground_state": {"method": "r²SCAN", "program": "dft", "energy_above_hull_meV_per_atom": 51, "magnetic_order": "none"}, "notes_on_the_results": {"notes": ["Miller's ratio is the powder's d over the cube of the mean linear susceptibility. The run bounds its own numerical error at 0.09 pm/V in an entry of d."]}, "run_times": {"this_property": ["r²SCAN DFPT Raman tensors and χ⁽²⁾ with their ground state (8 atoms, 4×4×4 k-mesh, 8×8×8 k-mesh for the density and further k-points of its own for the field's response): 1.8 min on 16 vCPUs (Intel Xeon)."]}}